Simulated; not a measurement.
{"formula": "SrF2", "space_group": "Fm-3m", "property": "sound speeds, the Debye temperature, and rough estimates of the thermal conductivity", "method": {"name": "Christoffel's equation for sound, starting from the crystal as relaxed in LAK", "program": "VASP 6.6.1", "run_in": "LAK", "by_quantity": ["Debye temperature, longitudinal speed of sound, transverse speed of sound: LAK, from the elastic constants"], "in_general": "The elastic constants, from strained cells in the ground state's own method, give the speeds and the Debye temperature. Cahill's model gives the conductivity of a glass, and Slack's formula a rough one for the crystal, with no scattering calculated and the anharmonicity guessed from Poisson's ratio. In our test on 51 measured crystals, with r²SCAN's elastic constants, Slack's was typically off by a factor of 2.6, either way. The ground state's own program gives the stresses. Our own scripts fit the elastic constants to them, and apply the published formulas.", "as_run": ["The strained cells have a finer grid for the orbitals than the relaxation had (PREC = Accurate)."]}, "values": {"longitudinal_sound_speed_of_a_polycrystal_in_km/s": 5.47, "shear_sound_speed_of_a_polycrystal_in_km/s": 2.9, "Debye_mean_of_the_sound_speeds_in_km/s": 3.24, "highest_sound_speed_in_any_direction_in_km/s": 5.56, "lowest_sound_speed_in_any_direction_in_km/s": 2.82, "acoustic_impedance_of_a_polycrystal_in_MRayl": 23.2, "Debye_temperature_from_the_elastic_constants_in_K": 380, "least_lattice_thermal_conductivity_at_300_K_by_Cahill's_model_in_W/(m_K)": 0.87, "lattice_thermal_conductivity_at_300_K_by_Slack's_formula_in_W/(m_K)": 8.8}, "structure": {"cell": {"a": 5.814}, "sites": [["Sr", "4a", 0, 0, 0], ["F", "8c", 0.25, 0.25, 0.25]], "relaxed_in": "LAK", "starting_structure": "a measured one from the Crystallography Open Database"}, "notes_on_the_results": {"notes": ["Sound, from the elastic constants by VASP's LAK: in a polycrystal 5.47 km/s lengthwise and 2.90 in shear, from a bulk modulus of 79.6 GPa, a shear modulus of 35.6 GPa and a density of 4.25 g/cm³. Its acoustic impedance is 23.2 MRayl.", "The three waves' speeds in km/s are 5.56, 2.82 and 2.82 along a. Over all directions they range from 2.82 to 5.56.", "Debye temperature: 380 K, from a mean speed of 3.24 km/s, which is over the single crystal's directions and weights the slowest waves most.", "Cahill's model gives 0.87 W/(m K) at 300 K for the conductivity that its lattice would have as a glass, which is roughly the least that it could have.", "Slack's formula gives 8.8 W/(m K) at 300 K, for 3 atoms in the primitive cell and a Grüneisen parameter of 1.81, which is only guessed from Poisson's ratio, 0.31. No scattering of phonons was calculated.", "The strained cells have a finer grid for the orbitals than the relaxation had (PREC = Accurate).", "Each strained cell's stress is from a further run on its relaxed atoms, which was restarted until that stress changed by under 0.004 GPa."]}, "run_times": {"this_calculation": ["The learned potential PET-OMat, finite-difference Hessian to precondition DFT's relaxation, 2 runs (3 atoms): 7 to 11 s each on 4 vCPUs (AMD EPYC).", "VASP, LAK relaxation in a fixed cell for the elastic constants, 2 runs (3 atoms, 7×7×7 k-mesh, 3 steps): 2.2 to 2.5 min each on 4 vCPUs (AMD EPYC).", "VASP, LAK single point for the elastic constants, 2 runs (3 atoms, 7×7×7 k-mesh, restarted until its stress was steady): 88 s to 1.7 min each on 4 vCPUs (AMD EPYC).", "Together these used 33 vCPU-minutes."]}}